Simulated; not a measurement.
{"formula": "Mn2P3O10", "space_group": "P2_1/m", "property": "band gap and magnetic moments under pressure", "method": {"name": "r²SCAN+U (U = 1.7 eV on Mn), from cells of slightly less and more volume with the shape and atoms relaxed, at 0 K", "program": "dft", "known_error": "In our tests of r²SCAN on nine mostly stiff crystals without moments, the gap's dE/d ln V was on average 1.0 eV from the measured one and its dE/dP 7 meV per GPa, though a soft crystal's error per GPa can be many times that, and those tests say nothing of a magnet's slopes."}, "notes": ["The remaining notes are on the crystal's structure and ground state.", "In our tests on oxides, the gap in r²SCAN with a U missed measured ones by 0.5 eV on average, and was about as often too wide as too narrow.", "r²SCAN+U can choose the wrong magnetic order, or give one to a crystal that really has none."], "caution": "Some of these results are doubtful; see the notes after them.", "structure": {"cell": {"a": 4.711, "b": 8.505, "c": 9.026, "beta": 100.19}, "sites": [["Mn", "4f", 0.053, 0.0606, 0.3254], ["P", "2e", 0.3366, 0.25, 0.822], ["P", "2e", 0.4897, 0.25, 0.1509], ["P", "2e", 0.5984, 0.25, 0.546], ["O", "2e", 0.2904, 0.25, 0.4553], ["O", "2e", 0.5415, 0.25, 0.9796], ["O", "2e", 0.5802, 0.25, 0.7198], ["O", "2e", 0.8112, 0.25, 0.2381], ["O", "4f", 0.1671, 0.1014, 0.7999], ["O", "4f", 0.2379, 0.6005, 0.4805], ["O", "4f", 0.343, 0.1, 0.1806]], "relaxed_in": "r²SCAN+U (U = 1.7 eV on Mn)", "starting_structure": "a calculated one from the Materials Project"}, "values": {"gap_slope_with_pressure_meV_per_GPa": 3.0, "gap_slope_with_log_volume_eV": -0.28, "least_direct_gap_slope_with_log_volume_eV": -0.32, "log_moment_slope_with_log_volume": 0.12, "hydrostatic_bulk_modulus_GPa": 91.1}, "ground_state": {"method": "r²SCAN+U", "program": "dft", "energy_above_hull_meV_per_atom": 30, "band_gap_eV": 0.1, "magnetic_order": "ferromagnetic", "kind_of_order_is_decided_in_this_method": false}, "notes_on_the_results": {"notes": ["With 1% less and more volume (steps of 0.01 in ln V), and the shape and atoms relaxed, in the same magnetic order, the pressure changes by +0.95 and −0.87 GPa, which is a bulk modulus of 91.1 GPa. Each 1% of volume changes a by 0.48%, b by 0.30% and c by 0.29%, and the angles too.", "The r²SCAN+U gap changes by +3 meV when squeezed and by −2 meV when stretched, so dE/d ln V is −0.28 eV and dE/dP is 3.0 meV per GPa.", "The least direct gap changes by +4 meV when squeezed and by −3 meV when stretched, so its dE/d ln V is −0.32 eV and its dE/dP is 3.5 meV per GPa.", "The integral of the spin density's size, which is 0.62 μB per atom, changes by −0.12% when squeezed and by +0.12% when stretched, so d ln m/d ln V is 0.12. The net moment doesn't change.", "Its elastic constants didn't settle whether the structure is mechanically stable, and these results are for it with its symmetry kept.", "A slope of under 1 eV in the volume is within the method's error, so even its sign is unsure.", "The remaining notes are on the crystal's structure and ground state.", "The magnetic order is undecided, since the lowest states are too close to rank with confidence."]}, "run_times": {"this_property": ["r²SCAN+U relaxation in a fixed cell, 7 runs (30 atoms, 120 k-points, spin-polarised): from 58 s (4 steps) to 1.9 min (7 steps) on 16 vCPUs (AMD EPYC), summing to 10 min.", "r²SCAN+U single point with band energies, 3 runs (30 atoms, 120 k-points, spin-polarised): from 49 s to 58 s (both of those: bands at 150 k-points) on 16 vCPUs (AMD EPYC), summing to 2.7 min.", "Together these used 3.4 vCPU-hours."]}}